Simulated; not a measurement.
{"film": "Co", "face": "Co(0001)", "precursor": "CoH(PF3)4", "co_reactants": ["(CH3)2NNH2"], "about": "A calculated cycle of thermal atomic layer deposition (ALD), in growth on one face of the film itself, so it says nothing of nucleation on another material. Its values are calculated, and use a measurement only where they say so. The precursor and the process may never have been tried, and volatility wasn't calculated. * marks an adsorbed species, (g) a gas and (s) a solid. Formulas show which atoms are joined, and no multiple bonds.", "caveat": "In rev-vdW-DF2's tests of this slab with Cl, CO and an adatom, a finer k-mesh than the energies' moved an energy of adsorption by up to 0.02 eV (1.2%), a wider cell (where the site was the same) by 0.01 eV (0.7%), and more held layers by 0.02 eV (0.9%), where the percentages are of those energies' mean size. r²SCAN+rVV10 makes the clean slab a stronger magnet than rev-vdW-DF2 does (1.80 μB an atom against 1.67), and can stand apart on it: counted from CH₄ and H₂, it puts a C atom 0.67 eV higher, against at most 0.13 on the pure metals without spin.", "series": ["Thermal ALD on Co(0001) with (CH3)2NNH2, in which the metal's precursor changes", "Thermal ALD on Co(0001) from CoH(PF3)4, in which the co-reactant changes", "Thermal ALD from CoH(PF3)4 and (CH3)2NNH2, in which the film or its face changes"], "conditions": "CoH(PF3)4 at 10 Pa for 2 s, then (CH3)2NNH2 at 100 Pa for 10 s, each followed by 5 s in vacuum.", "method": {"slab": "The slab was cut from the crystal at rev-vdW-DF2's lattice (a = 2.478, c = 4.003 Å), and is 6.0 Å thick, with its lowest 50% of atoms held. It's a magnet in rev-vdW-DF2, with up to 1.7 μB on an atom, and the learned potentials that proposed its structures take no spin.", "dft": "Plane-wave PAW DFT in our DFT code. Each adsorbed fragment and each step was calculated alone on a slab about 11 to 14 Å wide. Learned potentials proposed poses and paths, and rev-vdW-DF2 gave the structures and the adsorbates' harmonic vibrations. r²SCAN+rVV10, optB88-vdW and RPBE are single points on those. optB88-vdW is close kin to rev-vdW-DF2, so their agreement shows little. RPBE has no dispersion, and can leave a molecule unbound on those structures, which acts as a false barrier to its landing, so its kinetics means little for bulky precursors.", "network": "The steps were listed by rule: the loss of each ligand, the scissions of small fragments, chosen transfers of H and of ligands, and the ways to volatile products. A step outside that list may be faster. A metal complex or silane that any of our cycles doses is taken only in the pose in which it lands, even where a step makes it on the face. Some have a form that is lower by 0.2 to about 2 eV, so such a step can be far too slow. A larger ligand breaks down only by the one or two routes that a rough search with the learned potential PET-MAD found easiest, and takes H in one order. That choice matters: for one Ru precursor, adding other cycles' carbon fragments cut the growth 7 to 600 times, and the precursor's own deposition thousands of times.", "rates": "Harmonic transition-state theory, on the adsorbates' own modes less a saddle's lowest, with those under 50 cm⁻¹ raised to that, and ideal gases with their full entropy. There's no tunnelling, and equivalent paths count once. Diffusion and a molecule's landing in its adsorbed state are assumed to have no barrier. An atom joins or leaves a solid, with no barrier, as a bare adatom. On a flat face a lone one usually lies well above the solid, so the last ligand may leave more easily at a real step or island. A metal atom can also do so with one of the face's O, as at a kink, and in a further run with one halogen. Either can give etching, which may or may not be real. Where DFT's layers of a compound film's own elements, or of Al or Zn, gather into islands, atoms also pass straight between those and the solids, which can speed etching as well as growth, though a step's values are a lone adatom's. Other atoms first have to leave theirs.", "simulation": "Our own mean-field rate equations, with 15 sites a nm² and nothing fitted to measurements, ran from the clean face for up to 100 cycles. Residues can go on building up for thousands, so even a growth that isn't marked as still changing may later fall, or stop. By-products never return, one with a metal, Si or B but no C or H leaves no faster than its vapour pressure in that functional allows (where it isn't also a reactant, and the calculated solids and 100 Pa of O2 can make it up; RPBE's is often many powers of ten above the others', and can give false etching), and the face keeps its structure. In a cycle, residues stay on top and block the face, and a solid that their chemical potentials favour is only noted. The precursor was also run by itself, on the steps that all its cycles on this face share, and once more with its metal's carbides, nitrides, oxides and phosphides free to grow and one atomic layer of the film within reach. Any carbon of its own can also become graphite, with no barrier, in a third such run, and in no other. In those three its own O, and its N except on a nitride, are crowded as its other fragments are. No other solid has a surface of its own, so the model can miss the growth of an oxide that ends a real window. The cycles ended sooner only where they repeated exactly, or were very slow to integrate. Any others are marked as still changing if their deposit varied by over 5% plus 0.005 atoms a nm² in the last 30, unless they swing. A swing's mean can depend on the time steps. Bare foreign adatoms that are under 1e-20 a site name no solid, unless the face also holds islands of them, or bare carbon chains.", "crowding": "A fragment's binding weakens as in DFT's layers of it, or of one with the same two or more atoms other than H, and steeply beyond the densest, which a small cell can make too sharp for a large ligand. Any other, and NH3, is raised by the layer's spreading pressure times its van der Waals footprint, and if it's volatile by at most its binding. Any attraction in DFT's layers is left out, unless single atoms gather into islands. A gas with a calculated vapour pressure counts as volatile above 1e-4 Pa, a sharp switch that can itself start or stop the growth. Only this cycle's own layers lend their curves, so another cycle on this face may crowd the same fragment differently. A molecule that may lie on top of the layer takes almost no room, so one that evaporates slowly can pile up past a layer. A metal complex's saddle is raised as its reactants are, and any other by the mean of its two sides. There are no hydrogen bonds between unlike species, so NH3 and H2O are hindered too much. In 5678 of our rev-vdW-DF2 calculations of a fragment or a saddle in a layer of another, made after this rule was chosen, the mean rise was 0.52 eV, and 0.80 eV by this rule, whose mean error was 0.50 eV (77% of the rises' mean size). 40% of those layers were of O, CO, Cl or F, and 75% on pure metals. A full layer can jam, since a step's products need their whole size in it, which can give a false lack of growth. Growth can be very sensitive to those sizes: making one residue 7% smaller cut one cycle's a hundredfold, and giving fragments that differ only in H their own sizes, in place of one, moved some onsets by over 200 K, in several functionals alike. The model also assumes that H crowds only H, that bare metal atoms crowd only each other, that a co-reactant's own O, N, halogen, Si, B, Al or Zn species crowd only each other (but for O beside a halide or oxide precursor), and that all the rest crowd each other. In DFT's layers those groups do crowd each other. The assumption stands in for a real layer's defects and for reactions on top of it, so the groups' amounts can add up to more than a real face holds. One further run has a single group. Where a layer was calculated in two cells, and its lone fragment binds more strongly in the wider one than in the narrower, that gain is left out, as is any smaller repulsion."}, "checks_against_measurements": ["This model missed our pass mark against published processes (70% of each outcome right, and temperatures within 50 K, better than guessing their median and 75% in order). So did an earlier version, whose cases guided its changes. It ran at its own doses, on flat faces, and is fitted to no case, but wasn't built blind to any. Growth counted, self-limited or not, at any temperature that the paper tried, unless one foreign solid stayed favoured. The figures are rev-vdW-DF2's. Its new cases are too few for a pass. Of 6 processes that grew the metal, it grew it in 3, but all of those are just old cases with one more dose. In 6 that grew an oxide or a nitride, it grew no metal, but nothing else either. For 7 precursors, its temperatures of decomposition were a mean 219 K from the published ones (42% of the absolute temperature; +162 K with its sign), or 120 K (23%; +40 K) if their carbon can become graphite, against 85 K for guessing their median. Many of the published ones are only upper bounds, and one is disputed. On the old cases, which are no test of the changes, it grew the metal in 19 of the 24 that did (RPBE in 4, and rev-vdW-DF2 in 2 if every adsorbate crowds every other), and wrongly in 3 of the 11 that didn't. It was off by 78 K (16%; +58 K) in 18 lowest reported temperatures of growth, against 47 K for guessing, and by 267 K (50%; +255 K) in 8 of decomposition, or 126 K (24%; +37 K) with graphite, against 86 K. Temperatures outside 50 to 650 °C count as those ends, and without graphite 9 of the 15 precursors didn't decompose below 650 °C. Most of the processes that grew the metal burn the ligands of Ru, Rh or Ir, and none confirms the model's growth from a chloride, or of a silicide or an aluminide.", "The model also missed our pass mark on published processes for Co, Cu, Ni, Pt, W and four nitrides, with no silicide or aluminide among them. They were listed beforehand, but the model was then changed after runs on closely related cycles, and a few weren't calculated. In rev-vdW-DF2 it grew the metal in 13 of 15 that did (7 if every adsorbate crowds every other, and 4 in RPBE), though two of those were only a Cu precursor's own decomposition. The count stayed at 13 until more of nitrogen's steps were added, which made it 14, but that came after these results had been seen, so the gain is no test. It grew the metal in just 2 of 12 more that had been set aside as poorer tests. It grew a conducting nitride in 2 of 10 that did, and only from 450 °C. Of 28 that gave an oxide, another nitride or nothing, it wrongly grew the conductor in 11 (4 with that crowding), and nothing in 14. With O₂ or O₃ as the only co-reactant, all 12 processes of Co, Cu, Ni and W really gave oxides, but it gave the metal in 7. It was off by a mean 122 K (23% of the absolute temperature; +89 K with its sign) in 11 lowest reported temperatures of growth, most of all on the nitrides, against 79 K for guessing their median. In 11 temperatures of decomposition, many only bounds and none on Cu or Ni, it was off by 264 K (51%; +264 K), or 135 K (26%; +84 K) with graphite, against 66 K. Those figures count as 650 °C the 2 that didn't grow below that, and the 7 that didn't decompose (1 with graphite).", "Against the tabulated enthalpies of 26 whole reactions of 12 precursors (halides, carbonyls and RuO₄), for each molecule of precursor, the mean absolute error was 1.57 eV (47% of the mean size) in rev-vdW-DF2, 1.59 (47%) in r²SCAN+rVV10, 1.94 (57%) in optB88-vdW and 1.76 (52%) in RPBE. Every one was too far uphill in every method, so the methods' spread doesn't show this error. VASP repeated three of them in all but RPBE, and was a further 0.05 to 0.36 eV uphill (2% to 13% of the error). In rev-vdW-DF2, 93 differences between them of over 0.3 eV (5.1 on average) were 15% off, and 95% had the right sign. So rev-vdW-DF2 missed our pass mark (0.5 eV and 15%). For 3 that burn two precursors' ligands, the mean absolute error was 5.53 eV (8.9% of the mean size) in rev-vdW-DF2, 4.46 (7.1%) in r²SCAN+rVV10, 5.67 (9.1%) in optB88-vdW and 4.88 (7.8%) in RPBE. So rev-vdW-DF2 missed our pass mark (the same).", "Against 15 barriers of small molecules on Ru, Rh, Ir and NiAl, derived from measurements (three are those of functionals that match molecular beams, one of them RPBE), the mean absolute error was 0.41 eV (46% of the mean size) in rev-vdW-DF2, 0.50 (55%) in r²SCAN+rVV10, 0.35 (39%) in optB88-vdW and 0.16 (18%) in RPBE. On average rev-vdW-DF2 put the 7 from the gas 0.56 eV (77%) too low, the 5 splittings on the surface 0.29 eV (31%) too low and the 3 recombinations 0.28 eV (22%) too high. In rev-vdW-DF2, 29 differences between them of over 0.2 eV (0.87 on average) were 58% off, and 86% had the right sign. So rev-vdW-DF2 missed our pass mark (0.2 eV and 25%, with differences under 50% off and 85% right in sign). RPBE met it. Trends between faces are barely tested. No measured case had a halogen, a precursor or a large ligand, or was on Mo or a silicide.", "Against 9 binding energies of H, O and small molecules on Ru, Rh and Ir, derived from measurements, the mean absolute error was 0.33 eV (29% of the mean size) in rev-vdW-DF2, 0.49 (43%) in r²SCAN+rVV10, 0.33 (29%) in optB88-vdW and 0.29 (25%) in RPBE. In rev-vdW-DF2, all of them were too strong. RPBE's error is mostly that of NH₃ and two alkanes, which it binds too weakly or not at all. In rev-vdW-DF2, 7 differences between them of over 0.2 eV (0.61 on average) were 25% off, and 100% had the right sign. So rev-vdW-DF2 missed our pass mark (0.2 eV and 25%, with differences under 50% off and 85% right in sign). Trends between faces are barely tested. No measured case had a halogen, a precursor or a large ligand, or was on Mo or a compound."], "this_network": {"fragments": 65, "steps": {"with a saddle": 99, "with no saddle on their lowest proposed path": 1, "with an estimated top": 1, "dropped, since a fragment of theirs falls apart by itself": 2, "left out for want of a value": 1}, "layers": 14, "left_out": ["CH3NH2* → CH3* + NH2*"]}, "how_steps_are_given": "Each functional's list is the reaction energy and the barrier (electronic, in eV), and log10 of the rate constant per second at 200, 300 and 400 °C. All are for the bare face, and count from reactants that lie apart, so crowding changes them. A rate is the constant times each reactant's coverage, and a landing's is for one site at its dose's pressure. The bonds and the prefactor are rev-vdW-DF2's, and the prefactor goes with the electronic barrier at 300 °C. The lists of fastest steps rank only scissions, chosen transfers and desorption, and not additions or most other reverse steps, which may be faster.", "cycle": {"simulation": "rev-vdW-DF2's at 400 °C", "outcome": "no growth of Co, with solid C favoured; the precursor by itself deposits more if its residues can form Co2P", "route": "A closed route for one unit of film, which doesn't run at any useful rate. It's pieced together from the commonest steps in any of that simulation's cycles, with a preference for taking up a co-reactant and for ordinary by-products.", "net": {"reaction": "CoH(PF3)4(g) + 5/2 (CH3)2NNH2(g) → Co(s) + 4 PF3(g) + 2 C2H4(g) + HCN(g) + 4 NH3(g)", "electronic energy, and free energy at 200, 300 and 400 °C with each gas at 1 bar, in eV": {"rev-vdW-DF2": [1.53, -4.68, -5.87, -7.04], "r²SCAN+rVV10": [2.29, -3.93, -5.11, -6.28], "optB88-vdW": [1.32, -4.89, -6.07, -7.24], "RPBE": [-0.3, -6.51, -7.7, -8.87]}, "agreement": "The functionals agree on the sign at 300 °C, where they differ by up to 2.59 eV, or 42% of its mean size.", "by_other_methods": {"about": "Enthalpy at 298 K, partly from measurement. The gases and the solid's free atoms are in each method, in Gaussians, with rev-vdW-DF2's vibrations. The atoms condense by their elements' measured enthalpies of sublimation (CRC Handbook, 2000), and a compound forms from its elements in rev-vdW-DF2. It has no spin–orbit coupling, whose lowering of a heavy atom would put deposition further downhill. No rate or simulation uses it. Against the tabulated enthalpies of 12 reductions of gaseous halides and oxides by H₂, the mean absolute error was 0.46 eV (20% of the mean size) in ωB97M-V, 0.55 (23%) in ωB97M(2) and 0.35 (15%) in CCSD(T). So ωB97M-V missed our pass mark (0.5 eV and 15%). On the 26 reactions by which the slabs' methods were checked, the mean absolute error was 0.72 eV (21% of the mean size) in ωB97M-V, 0.85 (25%) in ωB97M(2) and 0.32 (9.4%) in CCSD(T). On the 3 that burn ligands, the mean absolute error was 1.68 eV (2.7% of the mean size) in ωB97M-V, 1.68 (2.7%) in ωB97M(2) and 0.32 (2.1%) in CCSD(T) (on the 1 that gave a value). No scored case had Rh or Ir. The double hybrid ωB97M(2) can break down on Ni and Co complexes: it gives 4.0 eV for Ni(CO)4 → Ni + 4 CO, over twice CCSD(T)'s 1.9. No scored case had Co.", "enthalpy_at_25_°C_eV": {"ωB97M-V": -0.55, "ωB97M(2)": 2.66}}}, "doses": [{"dose": "CoH(PF3)4", "sum": "CoH(PF3)4(g) + C* + N* → Co(s) + 4 PF3(g) + HCN(g)", "steps": [{"step": "CoH(PF3)4(g) → CoH(PF3)4*", "rev-vdW-DF2": [-0.56, 0.0, 3.6, 3.5, 3.0], "r²SCAN+rVV10": [-0.76, 0.0, 3.6, 3.6, 3.5], "optB88-vdW": [-0.78, 0.0, 3.6, 3.6, 3.5], "RPBE": [0.36, 0.36, -5.4, -4.5, -3.8]}, {"step": "CoH(PF3)4* → Co(PF3)4* + H*, with no saddle by assumption", "note": "Many starts of CoH(PF3)4* fell apart as they relaxed on the learned potential PET-MAD, so the simulation lets it split and rejoin with no saddle, beside any path that has one. DFT didn't test that.", "reaction_energy_eV": {"rev-vdW-DF2": -0.72, "r²SCAN+rVV10": -1.08, "optB88-vdW": -0.59, "RPBE": 0.84}}, {"step": "Co(PF3)4* → Co(PF3)3* + PF3*", "rev-vdW-DF2": [-1.74, 0.55, 7.6, 8.5, 9.2], "r²SCAN+rVV10": [-1.83, 0.74, 5.5, 6.9, 7.8], "optB88-vdW": [-1.69, 0.6, 7.0, 8.1, 8.9], "RPBE": [-1.85, 0.78, 5.1, 6.5, 7.5], "bonds_at_the_saddle": "Co–P 2.83 Å", "log10_prefactor": 13.3}, {"step": "Co(PF3)3* → Co(PF3)2* + PF3*", "rev-vdW-DF2": [-0.19, 0.36, 8.6, 9.3, 9.7], "r²SCAN+rVV10": [-0.03, 0.42, 7.9, 8.7, 9.3], "optB88-vdW": [-0.18, 0.38, 8.4, 9.1, 9.6], "RPBE": [-0.28, 0.47, 7.5, 8.3, 8.9], "bonds_at_the_saddle": "Co–F 2.64 Å", "log10_prefactor": 12.5}, {"step": "Co(PF3)2* → Co(PF3)* + PF3*", "note": "In DFT further bonds parted beyond its top.", "rev-vdW-DF2": [-0.12, 0.19, 10.9, 11.2, 11.4], "r²SCAN+rVV10": [-0.13, 0.14, 11.4, 11.6, 11.8], "optB88-vdW": [-0.1, 0.22, 10.6, 10.9, 11.2], "RPBE": [-0.32, 0.16, 11.1, 11.4, 11.6], "bonds_at_the_saddle": "Co–P 2.86 Å", "log10_prefactor": 12.8}, {"step": "Co(PF3)* → Co* + PF3*", "note": "Its lowest proposed path had no saddle. Any further barrier is the height of a pose on that path over the lowest one.", "rev-vdW-DF2": [-0.09, 0.0, 12.6, 12.5, 12.5], "r²SCAN+rVV10": [-0.09, 0.0, 12.4, 12.4, 12.3], "optB88-vdW": [-0.09, 0.0, 12.7, 12.6, 12.5], "RPBE": [-0.2, 0.0, 13.0, 12.9, 12.8], "log10_prefactor": 12.5}, {"step": "PF3* → PF3(g)", "times": "4", "rev-vdW-DF2": [1.5, 1.5, 1.5, 4.0, 5.8], "r²SCAN+rVV10": [1.77, 1.77, -1.5, 1.6, 3.8], "optB88-vdW": [1.48, 1.48, 1.6, 4.1, 5.9], "RPBE": [0.85, 0.85, 8.3, 9.7, 10.6], "log10_prefactor": 17.2}, {"step": "C* + N* → CN*", "rev-vdW-DF2": [-0.22, 1.63, -3.7, -0.7, 1.4], "r²SCAN+rVV10": [-1.23, 1.17, 1.2, 3.4, 4.9], "optB88-vdW": [-0.25, 1.64, -3.8, -0.8, 1.4], "RPBE": [-0.56, 1.47, -2.0, 0.7, 2.6], "bonds_at_the_saddle": "C–N 1.82 Å", "log10_prefactor": 13.6}, {"step": "CN* + H* → HCN*", "rev-vdW-DF2": [-0.03, 0.89, 4.2, 5.9, 7.0], "r²SCAN+rVV10": [0.04, 1.07, 2.4, 4.3, 5.7], "optB88-vdW": [-0.03, 0.91, 4.0, 5.7, 6.9], "RPBE": [-0.04, 0.91, 4.0, 5.7, 6.9], "bonds_at_the_saddle": "C–H 1.60 Å", "log10_prefactor": 13.7}, {"step": "HCN* → HCN(g)", "rev-vdW-DF2": [1.91, 1.91, -3.1, 0.4, 2.8], "r²SCAN+rVV10": [2.08, 2.08, -4.9, -1.1, 1.5], "optB88-vdW": [1.76, 1.76, -1.4, 1.7, 3.9], "RPBE": [1.01, 1.01, 6.5, 8.3, 9.5], "log10_prefactor": 17.2}, {"step": "Co* → Co(s)", "reaction_energy_eV": {"rev-vdW-DF2": -1.03, "r²SCAN+rVV10": -0.95, "optB88-vdW": -0.98, "RPBE": -0.94}}]}, {"dose": "(CH3)2NNH2", "sum": "5/2 (CH3)2NNH2(g) → 2 C2H4(g) + 4 NH3(g) + C* + N*", "steps": [{"step": "(CH3)2NNH2(g) → (CH3)2NNH2*", "times": "5/2", "rev-vdW-DF2": [-1.32, 0.0, 5.0, 5.0, 4.9], "r²SCAN+rVV10": [-1.51, 0.0, 5.0, 5.0, 4.9], "optB88-vdW": [-1.35, 0.0, 5.0, 5.0, 4.9], "RPBE": [-0.09, 0.0, 0.5, 0.5, 0.6]}, {"step": "(CH3)2NNH2* → CH3N(CH2)NH2* + H*", "times": "5/2", "rev-vdW-DF2": [-0.16, 0.79, 5.8, 7.0, 7.9], "r²SCAN+rVV10": [-0.15, 0.89, 4.7, 6.1, 7.1], "optB88-vdW": [-0.04, 0.89, 4.7, 6.1, 7.1], "RPBE": [0.13, 1.0, 3.5, 5.2, 6.3], "bonds_at_the_saddle": "C–H 1.50 Å", "log10_prefactor": 13.9}, {"step": "CH3N(CH2)NH2* → CH3N(CH)NH2* + H*", "times": "5/2", "rev-vdW-DF2": [-0.12, 0.51, 9.1, 9.9, 10.4], "r²SCAN+rVV10": [-0.09, 0.59, 8.3, 9.2, 9.8], "optB88-vdW": [-0.04, 0.6, 8.2, 9.1, 9.7], "RPBE": [-0.02, 0.61, 8.1, 9.0, 9.7], "bonds_at_the_saddle": "C–H 1.63 Å", "log10_prefactor": 14.3}, {"step": "CH3N(CH)NH2* → CH3NCH* + NH2*", "times": "5/2", "rev-vdW-DF2": [-1.55, 0.43, 9.4, 10.1, 10.6], "r²SCAN+rVV10": [-1.66, 0.62, 7.4, 8.4, 9.2], "optB88-vdW": [-1.62, 0.34, 10.3, 10.8, 11.2], "RPBE": [-1.59, 0.4, 9.7, 10.4, 10.9], "bonds_at_the_saddle": "N–N 1.87 Å", "log10_prefactor": 13.9}, {"step": "CH3NCH* → CH3N* + CH*", "times": "5/2", "rev-vdW-DF2": [-0.42, 0.9, 4.0, 5.6, 6.7], "r²SCAN+rVV10": [-0.02, 1.06, 2.3, 4.2, 5.6], "optB88-vdW": [-0.42, 0.93, 3.7, 5.4, 6.5], "RPBE": [-0.27, 1.03, 2.6, 4.5, 5.8], "bonds_at_the_saddle": "C–N 1.93 Å", "log10_prefactor": 13.5}, {"step": "CH3N* → CH2N* + H*", "times": "5/2", "rev-vdW-DF2": [0.08, 0.71, 6.3, 7.4, 8.2], "r²SCAN+rVV10": [-0.07, 0.63, 7.2, 8.2, 8.8], "optB88-vdW": [0.14, 0.8, 5.4, 6.6, 7.5], "RPBE": [0.23, 0.87, 4.6, 6.0, 7.0], "bonds_at_the_saddle": "C–H 1.50 Å", "log10_prefactor": 13.7}, {"step": "CH2N* → HCN* + H*", "times": "5/2", "rev-vdW-DF2": [-0.21, 0.81, 6.0, 7.3, 8.2], "r²SCAN+rVV10": [-0.38, 0.88, 5.3, 6.7, 7.7], "optB88-vdW": [-0.11, 0.9, 5.1, 6.5, 7.5], "RPBE": [-0.08, 0.93, 4.8, 6.3, 7.3], "bonds_at_the_saddle": "C–H 1.55 Å", "log10_prefactor": 14.4}, {"step": "HCN* → CN* + H*", "times": "5/2", "rev-vdW-DF2": [0.03, 0.93, 5.0, 6.6, 7.7], "r²SCAN+rVV10": [-0.04, 1.03, 3.9, 5.7, 6.9], "optB88-vdW": [0.03, 0.94, 4.9, 6.4, 7.5], "RPBE": [0.04, 0.95, 4.8, 6.4, 7.5], "bonds_at_the_saddle": "C–H 1.60 Å", "log10_prefactor": 14.7}, {"step": "CN* → C* + N*", "times": "5/2", "rev-vdW-DF2": [0.22, 1.84, -6.4, -3.0, -0.7], "r²SCAN+rVV10": [1.23, 2.4, -12.3, -7.9, -4.8], "optB88-vdW": [0.25, 1.89, -6.8, -3.4, -1.0], "RPBE": [0.56, 2.03, -8.4, -4.7, -2.1], "bonds_at_the_saddle": "C–N 1.82 Å", "log10_prefactor": 13.2}, {"step": "CH* → C* + H*", "times": "1/2", "rev-vdW-DF2": [0.28, 1.03, 3.3, 5.1, 6.3], "r²SCAN+rVV10": [0.4, 1.22, 1.3, 3.4, 4.9], "optB88-vdW": [0.33, 1.09, 2.7, 4.5, 5.9], "RPBE": [0.44, 1.2, 1.6, 3.6, 5.1], "bonds_at_the_saddle": "C–H 1.66 Å", "log10_prefactor": 14.2}, {"step": "CH* + C* → CHC*", "times": "2", "rev-vdW-DF2": [-0.49, 0.87, 3.9, 5.5, 6.7], "r²SCAN+rVV10": [-1.23, 0.61, 6.6, 7.8, 8.6], "optB88-vdW": [-0.47, 0.9, 3.6, 5.3, 6.5], "RPBE": [-0.66, 0.82, 4.4, 6.0, 7.0], "bonds_at_the_saddle": "C–C 1.91 Å", "log10_prefactor": 13.1}, {"step": "CHC* + H* → CH2C*", "times": "2", "rev-vdW-DF2": [0.21, 0.86, 4.0, 5.7, 6.8], "r²SCAN+rVV10": [0.42, 0.95, 3.1, 4.8, 6.1], "optB88-vdW": [0.1, 0.89, 3.8, 5.5, 6.6], "RPBE": [0.03, 0.87, 3.9, 5.6, 6.7], "bonds_at_the_saddle": "C–H 1.37 Å", "log10_prefactor": 13.2}, {"step": "CH2C* + H* → CH2CH*", "times": "2", "rev-vdW-DF2": [0.31, 0.54, 7.5, 8.5, 9.2], "r²SCAN+rVV10": [0.21, 0.62, 6.6, 7.8, 8.6], "optB88-vdW": [0.3, 0.56, 7.3, 8.3, 9.1], "RPBE": [0.27, 0.56, 7.3, 8.4, 9.1], "bonds_at_the_saddle": "C–H 1.60 Å", "log10_prefactor": 13.3}, {"step": "CH2CH* + H* → C2H4*", "times": "2", "rev-vdW-DF2": [-0.03, 0.49, 7.9, 8.9, 9.5], "r²SCAN+rVV10": [-0.16, 0.5, 7.9, 8.8, 9.5], "optB88-vdW": [-0.08, 0.53, 7.5, 8.5, 9.2], "RPBE": [-0.15, 0.53, 7.4, 8.5, 9.2], "bonds_at_the_saddle": "C–H 1.67 Å", "log10_prefactor": 13.2}, {"step": "C2H4* → C2H4(g)", "times": "2", "rev-vdW-DF2": [1.15, 1.15, 4.5, 6.6, 8.0], "r²SCAN+rVV10": [1.33, 1.33, 2.7, 5.1, 6.7], "optB88-vdW": [1.04, 1.04, 5.7, 7.6, 8.9], "RPBE": [0.28, 0.28, 13.0, 13.1, 13.1], "log10_prefactor": 16.7}, {"step": "H* + N* → NH*", "times": "11/2", "rev-vdW-DF2": [-0.06, 1.12, 1.8, 3.9, 5.3], "r²SCAN+rVV10": [-0.38, 1.12, 1.8, 3.9, 5.3], "optB88-vdW": [-0.1, 1.13, 1.7, 3.8, 5.2], "RPBE": [-0.2, 1.1, 2.0, 4.1, 5.5], "bonds_at_the_saddle": "N–H 1.49 Å", "log10_prefactor": 13.7}, {"step": "NH* + H* → NH2*", "times": "3/2", "rev-vdW-DF2": [0.47, 1.15, 1.7, 3.8, 5.2], "r²SCAN+rVV10": [0.31, 1.07, 2.5, 4.4, 5.8], "optB88-vdW": [0.42, 1.18, 1.3, 3.5, 5.0], "RPBE": [0.29, 1.1, 2.2, 4.2, 5.6], "bonds_at_the_saddle": "N–H 1.35 Å", "log10_prefactor": 13.9}, {"step": "NH2* + NH* → NH3* + N*", "times": "4", "rev-vdW-DF2": [0.14, 1.18, 1.6, 3.6, 5.1], "r²SCAN+rVV10": [0.57, 1.43, -1.0, 1.5, 3.2], "optB88-vdW": [0.14, 1.18, 1.6, 3.6, 5.1], "RPBE": [0.08, 1.15, 2.0, 4.0, 5.3], "bonds_at_the_saddle": "N–H 1.17 Å, N–H 1.54 Å", "log10_prefactor": 14.0}, {"step": "NH3* → NH3(g)", "times": "4", "rev-vdW-DF2": [0.91, 0.91, 6.7, 8.2, 9.2], "r²SCAN+rVV10": [0.98, 0.98, 6.0, 7.6, 8.7], "optB88-vdW": [0.9, 0.9, 6.8, 8.2, 9.2], "RPBE": [0.41, 0.41, 12.1, 12.6, 12.9], "log10_prefactor": 16.2}]}]}, "competing_reactions": {"fastest_steps_of_each_reactant_and_ligand": {"CoH(PF3)4*": [{"step": "CoH(PF3)4* → Co(PF3)4* + H*, with no saddle by assumption", "values": "as above"}, {"step": "CoH(PF3)4* → CoH(PF3)4(g)", "rev-vdW-DF2": [0.56, 0.56, 12.2, 13.1, 13.1], "r²SCAN+rVV10": [0.76, 0.76, 10.1, 11.3, 12.1], "optB88-vdW": [0.78, 0.78, 9.9, 11.1, 12.0], "RPBE": [-0.36, 0.0, 13.0, 13.1, 13.1], "log10_prefactor": 18.0}, {"step": "CoH(PF3)4* → Co(PF3)4* + H*", "rev-vdW-DF2": [-0.72, 0.32, 10.6, 11.0, 11.3], "r²SCAN+rVV10": [-1.08, 0.26, 11.2, 11.5, 11.8], "optB88-vdW": [-0.59, 0.31, 10.7, 11.1, 11.4], "RPBE": [0.84, 0.99, 3.1, 4.6, 5.7], "bonds_at_the_saddle": "Co–H 1.84 Å", "log10_prefactor": 13.8}], "(CH3)2NNH2*": [{"step": "(CH3)2NNH2* → CH3N(CH2)NH2* + H*", "values": "as above"}, {"step": "(CH3)2NNH2* → (CH3)2NNH2(g)", "rev-vdW-DF2": [1.32, 1.32, 4.5, 6.8, 8.3], "r²SCAN+rVV10": [1.51, 1.51, 2.5, 5.1, 6.9], "optB88-vdW": [1.35, 1.35, 4.2, 6.5, 8.1], "RPBE": [0.09, 0.09, 13.0, 13.1, 13.1], "log10_prefactor": 18.3}], "PF3*": [{"step": "PF3* → PF2* + F*", "rev-vdW-DF2": [0.04, 1.02, 2.2, 4.1, 5.4], "r²SCAN+rVV10": [-0.1, 1.09, 1.4, 3.4, 4.8], "optB88-vdW": [0.06, 1.04, 2.0, 3.9, 5.2], "RPBE": [0.24, 1.2, 0.3, 2.5, 4.0], "bonds_at_the_saddle": "P–F 2.15 Å", "log10_prefactor": 13.0}, {"step": "PF3* → PF3(g)", "values": "as above"}]}, "the_precursor_alone": {"about": "One dose and purge of the precursor on the clean face at 400 °C, in rev-vdW-DF2's simulation.", "gases_given_off_less_taken_up_per_nm2": {"PF3(g)": 380, "CoH(PF3)4(g)": -96, "H2(g)": 43, "HF(g)": 9.2}, "left_on_each_nm2": {"P*": 3.2, "F*": 0.34}, "one_of_its_routes": "CoH(PF3)4(g) → Co(s) + 4 PF3(g) + 1/2 H2(g)", "steps": [{"step": "CoH(PF3)4(g) → CoH(PF3)4*", "values": "as above"}, {"step": "CoH(PF3)4* → Co(PF3)4* + H*, with no saddle by assumption", "values": "as above"}, {"step": "Co(PF3)4* → Co(PF3)3* + PF3*", "values": "as above"}, {"step": "Co(PF3)3* → Co(PF3)2* + PF3*", "values": "as above"}, {"step": "Co(PF3)2* → Co(PF3)* + PF3*", "values": "as above"}, {"step": "Co(PF3)* → Co* + PF3*", "values": "as above"}, {"step": "PF3* → PF3(g)", "times": "4", "values": "as above"}, {"step": "2 H* → H2*, with no saddle by assumption", "times": "1/2", "note": "Many starts of H2* fell apart as they relaxed on the learned potential PET-MAD, so the simulation lets it split and rejoin with no saddle, beside any path that has one. DFT didn't test that.", "reaction_energy_eV": {"rev-vdW-DF2": 0.81, "r²SCAN+rVV10": 0.94, "optB88-vdW": 0.78, "RPBE": 0.78}}, {"step": "H2* → H2(g)", "times": "1/2", "rev-vdW-DF2": [0.29, 0.29, 11.6, 12.0, 12.3], "r²SCAN+rVV10": [0.34, 0.34, 11.0, 11.6, 11.9], "optB88-vdW": [0.22, 0.22, 12.4, 12.7, 12.9], "RPBE": [0.02, 0.02, 13.0, 13.1, 13.1], "log10_prefactor": 14.6}, {"step": "Co* → Co(s)", "values": "as above"}]}, "by_thermodynamics": {"about": "Each reactant's most favourable overall reaction by itself or with the film, whatever its rate, among the calculated solids and this network's gases, by rev-vdW-DF2's free energy at 300 °C.", "CoH(PF3)4": {"reaction": "CoH(PF3)4(g) → 1/3 Co2P(s) + 1/3 Co(s) + 11/3 PF3(g) + HF(g)", "electronic energy, and free energy at 200, 300 and 400 °C with each gas at 1 bar, in eV": {"rev-vdW-DF2": [1.97, -1.01, -1.58, -2.14], "r²SCAN+rVV10": [2.84, -0.13, -0.7, -1.27], "optB88-vdW": [2.02, -0.96, -1.53, -2.09], "RPBE": [1.36, -1.61, -2.18, -2.75]}, "agreement": "The functionals agree on the sign at 300 °C, where they differ by up to 1.48 eV, or 99% of its mean size."}, "(CH3)2NNH2": {"reaction": "(CH3)2NNH2(g) → N2(g) + 2 CH4(g)", "electronic energy, and free energy at 200, 300 and 400 °C with each gas at 1 bar, in eV": {"rev-vdW-DF2": [-1.71, -3.26, -3.54, -3.81], "r²SCAN+rVV10": [-1.76, -3.32, -3.59, -3.87], "optB88-vdW": [-1.83, -3.38, -3.66, -3.94], "RPBE": [-2.3, -3.86, -4.13, -4.41]}, "agreement": "The functionals agree on the sign at 300 °C, where they differ by up to 0.59 eV, or 16% of its mean size."}}, "decomposition_in_the_gas": {"method": "Single points in Gaussian bases in our DFT code, on PBE0-D3(BJ) structures, for the single steps that a search with the learned potential OrbMol-v2 found likeliest. Saddles have transition-state theory's rates, and bonds that break without one a ceiling, from rejoining at every collision. The rates are for 10 Pa of the vapour in 100 Pa of N2, and are forward ones alone, so less is lost where the products rejoin. Surfaces, chains and routes of several steps aren't counted, and can be far faster. Against 5 measured rates of silanes' and aluminium alkyls' eliminations at high pressure, the rates were off by a mean factor of 18.1 in ωB97M-V, 19.8 in PBE0-D3(BJ) and 86.0 in r²SCAN-D4. As free-energy barriers, in ωB97M-V, 8 differences between them of over 0.2 eV (0.68 on average) were 29% off, and 100% had the right sign. So ωB97M-V missed our pass mark (tenfold, with differences under 50% off and 85% right in sign). No transition metal's rate was checked, nor the slowing at low pressure. These rates aren't in the simulation.", "CoH(PF3)4": {"fastest_at_400_°C": "CoH(PF3)4 → CoH(PF3)3 + PF3", "log10 of a ceiling on the calculated channels' forward rate per second at 200, 300 and 400 °C": {"ωB97M-V": [-0.3, 3.3, 5.7], "PBE0-D3(BJ)": [-1.5, 2.3, 5.0], "r²SCAN-D4": [-3.6, 0.6, 3.5], "ωB97M(2)": [-6.0, -1.4, 1.8], "CCSD(T)": [-2.4, 1.6, 4.3]}}, "(CH3)2NNH2": {"fastest_at_400_°C": "(CH3)2NNH2 → N(CH3)2 + NH2", "log10 of a ceiling on the calculated channels' forward rate per second at 200, 300 and 400 °C": {"ωB97M-V": [-9.6, -4.9, -1.7], "PBE0-D3(BJ)": [-8.5, -4.0, -1.1], "r²SCAN-D4": [-6.3, -2.5, 0.1], "ωB97M(2)": [-10.2, -5.3, -2.0], "CCSD(T)": [-9.4, -4.7, -1.6]}}}}, "simulated_growth": {"about": "Simulated every 25 °C. Growth is the metal's atoms a nm² in the last cycle, and counts from 0.15. It's unlimited, as in chemical vapour deposition, if it's over 30 or if a dose of the precursor by itself still deposits over a quarter as much after 200 to 1,900 s of it, on the shared steps, which lack any traps or routes that this cycle's add. That deposit may then still be changing, by tenfold or more. What one reactant deposits otherwise is named at about that share, and etching is a net loss of the metal. Such rates assume an endless supply of gas. Self-limited growth needn't be saturated, since the cycle may clear the residues that stop a reactant by itself. A window is where growth is self-limited, the metal's share of the deposit is within 9 at.% of the film's, the precursor doesn't go on depositing with its residues, and no foreign solid is named. One is named only if it's favoured at the end of every dose (in unlimited growth, of the precursor's), among the elements and the incomplete set of compounds, nearly all binary, that were calculated. The face also has to hold over one atom a nm² of each of its foreign elements, even if only in whole ligands, so a solid may be favoured within a window too. Of several, the one that gains most for each of its atoms is named, though another may be more stable. All four functionals put every checked deposition from a halide, a carbonyl or RuO4 too far uphill, by about half of its enthalpy's mean size, so a lack of growth, or etching, may be false even where they agree.", "doubt": "At 175 °C in optB88-vdW, where no growth is given, Co starts to deposit within 200 more cycles, though perhaps not as the pure film. A functional was run so long at one temperature at most, so growth may start late at others too. Near or below the simulated amounts of C*, DFT's layers rebuild the face or react, so their saturation is unsure, and a real face may go on reacting.", "rev-vdW-DF2": {"outcomes": {"50 to 200 °C": "no growth of Co, with solid C favoured", "225 to 650 °C": "no growth of Co, with solid C favoured; the precursor by itself deposits more if its residues can form Co2P"}, "°C": [100, 150, 200, 250, 300, 350, 400], "Co in a cycle": [0, 0, 0, 0, 0, 0, 0], "Co from the precursor alone": [1.2, 4.2, 3.6, 1.1, 1.2, 1.3, 1.4], "the same if its residues can form solids": [0.036, 0.59, 2.0, 5.6, 18, 44, 94], "at_400_°C_where_the_cycles_give_no_growth": {"left_on_each_nm2": {"C*": 9.4, "P*": 3.1, "N*": 1.1}, "most_limiting_step": "CoH(PF3)4* → CoH(PF3)3* + PF3*, in the dose and purge of CoH(PF3)4. Its barrier on the bare face is 0.56 eV. Made ten times faster both ways, it raises the growth a few cycles later from 3.3e-05 to 0.00033, the most of 28 tried that pile up no residue. Over the last 20 of 200 more cycles the mean growth is 0.00033 with that haste, and 3.3e-05 without."}}, "r²SCAN+rVV10": {"outcomes": {"50 to 75 °C": "no growth of Co, with solid C favoured", "100 to 150 °C": "no growth of Co, with solid CoN (which is unstable to its elements at 300 °C, and so stands for an impure film) favoured", "175 to 500 °C": "no growth of Co, with solid C favoured", "525 to 650 °C": "no growth of Co, with solid C favoured; the precursor by itself deposits more if its residues can form Co2P"}, "°C": [100, 150, 200, 250, 300, 350, 400], "Co in a cycle": [0, 0, 0, 0, 0, 0, 0], "Co from the precursor alone": [0.026, 0.028, 0.036, 0.059, 0.29, 1.1, 2.1], "the same if its residues can form solids": [0.021, 0.028, 0.047, 0.07, 0.11, 0.21, 0.94], "at_400_°C_where_the_cycles_give_no_growth": {"left_on_each_nm2": {"C2*": 4.3, "C*": 0.76, "F*": 0.25, "P*": 0.13}, "most_limiting_step": "CH* + N* → HCN*, in the dose and purge of (CH3)2NNH2. Its barrier on the bare face is 0.91 eV. Made ten times faster both ways, it raises the growth a few cycles later from 5.7e-05 to 2, the most of 31 tried that pile up no residue. Over the last 20 of 200 more cycles the mean growth is 1.1 with that haste, and 5.7e-05 without."}}, "optB88-vdW": {"outcomes": {"50 to 175 °C": "no growth of Co, with solid C favoured", "200 °C": "unlimited growth, with solid C favoured", "225 to 300 °C": "unlimited growth, with solid C favoured; the precursor by itself deposits more if its residues can form Co2P", "325 to 650 °C": "no growth of Co, with solid C favoured; the precursor by itself deposits more if its residues can form Co2P"}, "°C": [100, 150, 200, 250, 300, 350, 400], "Co in a cycle": [0, 0, 0.72, 5.2, 0.51, 0, 0], "Co from the precursor alone": [2.9, 24, 68, 4.2, 3.0, 2.8, 1.5], "the same if its residues can form solids": [0.16, 3.8, 20, 72, 210, 530, 930], "still_changing_in_the_last_cycle": "200 to 325 °C", "earlier_cycles_that_did_grow_where_the_last_doesn't,_if_ten_or_more": {"325 °C": 22}, "at_175_°C_where_the_cycles_give_no_growth": {"left_on_each_nm2": {"N*": 7.8, "CN*": 3.6, "C*": 2.6, "NH*": 0.43}, "Co in a cycle, as the mean of the last 20 of 200 more": 0.84, "most_limiting_step": "HCN* → HCN(g), in the dose and purge of (CH3)2NNH2. Its barrier on the bare face is 1.76 eV. Made ten times faster both ways, it raises the growth a few cycles later from 0.012 to 3.8, the most of 29 tried that pile up no residue. Over the last 20 of 200 more cycles the mean growth is 13 with that haste, and 0.84 without."}}, "RPBE": {"outcomes": {"50 to 650 °C": "no growth of Co"}, "°C": [100, 150, 200, 250, 300, 350, 400], "Co in a cycle": [0, 0, 0, 0, 0, 0, 0], "Co from the precursor alone": [0, 0, 0, 0, 0, 0, 0], "at_400_°C_where_the_cycles_give_no_growth": {"left_on_each_nm2": {}}}, "rev-vdW-DF2, if every adsorbate crowds every other": {"50 to 225 °C": "no growth of Co, with solid C favoured", "250 to 650 °C": "no growth of Co, with solid C favoured; the precursor by itself deposits more if its residues can form Co2P"}}, "one_simulated_cycle": {"about": "Cycle 100 of rev-vdW-DF2's simulation at 400 °C, on each nm². Only the largest amounts are given.", "doses": [{"dose": "CoH(PF3)4", "gases_given_off_less_taken_up": {}, "left_after_its_purge": {"C*": 9.4, "P*": 3.1, "N*": 1.1}}, {"dose": "(CH3)2NNH2", "gases_given_off_less_taken_up": {"H2(g)": 0.17, "HCN(g)": 0.12, "(CH3)2NNH2(g)": -0.059}, "left_after_its_purge": {"C*": 9.4, "P*": 3.1, "N*": 1.1}}]}, "simulated_window_up_to_400_°C": {"rev-vdW-DF2": "none", "r²SCAN+rVV10": "none", "optB88-vdW": "none", "RPBE": "none", "agreement": "No functional has one.", "rev-vdW-DF2, if every adsorbate crowds every other": "none", "rev-vdW-DF2, if the steps whose tops weren't found have no barrier": "none"}}